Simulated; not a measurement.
{"material": "amorphous Ga₂Hf₂O₇ on GaN", "family": "amorphous insulators on GaN and silicon carbide", "design": {"channel": "GaN", "host": "Hf", "guest": "Ga", "share": 0.5, "nitrogen": 0}, "what": "one cell of amorphous Ga₂Hf₂O₇", "formula": "Ga20Hf20O70", "method": "Quenched from the melt with the learned potential PET-MAD, which also gave the vibrations, and relaxed with its cell in r²SCAN (our DFT code). The gap with vibrations is from one snapshot, so its difference from the gap at rest is noisy. A gap is at Γ. It passes over one filled level for every 20 anions, and up to as many empty ones that are spread over fewer than ten atoms. The optical permittivity is from r²SCAN in VASP.", "check_against_measurements": {"summary": "Barriers for holes were compared with 18 photoemission values from three groups, mostly of simple oxides on GaN. A change of insulator within one group's values was 0.63 eV off, against 1.03 eV for predicting no change, but among the metal oxides alone it was hardly better than predicting no change. Barriers for electrons failed the same check (1.6 eV off, no better than no change), and oxynitrides, the interface's own dipole and the other properties are unchecked.", "properties": {"barrier for holes": {"bar": "missed, with an error in a change of 0.63 eV, where 0.5 was allowed and predicting no change gives 1.03", "least_change_taken_as_resolved": "0.65 eV"}}, "failed": {"barrier for electrons": "an error in a change of 1.63 eV, against a bar of 0.50 and 1.60 for predicting no change"}}, "known_limit": "Against 12 measured cases on GaN and SiC, ten of this method's conduction edges were within about 0.8 eV, as often high as low. MgO's was about 3 eV too low, and that of an oxide of Al and Ti 1.5 eV too high. So a change in the barrier for electrons between insulators was no better than predicting none.", "caveats": ["By our own rule, a cell is partly crystallised if its cations' strongest Bragg peak is over half a perfect crystal's. Glassy ones have 0.15 to 0.4 of it, and some lie between.", "The hybrid's gaps of these glasses can miss those of real films by about 2 eV either way. Silica's is 9.9 eV against a measured 8.9 (Afanas'ev and Stesmans, 2000), and MgO's barriers on GaN are 2.3 eV for holes and 0.1 for electrons, against a measured 1.2 and 2.8 (Supardan and colleagues, 2019)."], "quench_ps": 14.1, "partly_crystallised": false, "density_g_cm3": 7.184, "optical_permittivity_zz": 3.744, "gap_ev": {"r2scan": 3.813, "hse06": 4.907, "dielectric_dependent_pbe0": 5.817, "dielectric_dependent_pbe0_with_vibrations": 5.587}, "cations": {"Ga": {"anions_around": 4.25, "median_bond_angstrom": 1.86}, "Hf": {"anions_around": 6.25, "median_bond_angstrom": 2.106}}, "largest_force_left_ev_angstrom": 0.046, "structure_from_learned_potential": {"lattice_angstrom": [[11.254, 0.0, 0.0], [0.0, 11.254, 0.0], [0.0, 0.0, 11.254]], "sites_fractional": [["O", 0.6497, 0.9341, 0.2036], ["O", 0.36, 0.1907, 0.6623], ["O", 0.5367, 0.109, 0.4802], ["O", 0.0404, 0.6823, 0.365], ["O", 0.4861, 0.9301, 0.6892], ["Ga", 0.5668, 0.6425, 0.7158], ["O", 0.7093, 0.1781, 0.3031], ["O", 0.3159, 0.4102, 0.2594], ["O", 0.2352, 0.9027, 0.2797], ["Hf", 0.2708, 0.5002, 0.1102], ["O", 0.5766, 0.9117, 0.9646], ["Ga", 0.0329, 0.3158, 0.1566], ["O", 0.899, 0.6176, 0.03], ["O", 0.2478, 0.6377, 0.2235], ["Ga", 0.7022, 0.4292, 0.5855], ["O", 0.7557, 0.698, 0.4199], ["Ga", 0.1966, 0.646, 0.379], ["Hf", 0.7472, 0.3578, 0.2986], ["Ga", 0.0359, 0.3165, 0.8745], ["Hf", 0.3302, 0.829, 0.6988], ["Ga", 0.7747, 0.5531, 0.1147], ["O", 0.4779, 0.2246, 0.2444], ["O", 0.6114, 0.1419, 0.0566], ["Ga", 0.9055, 0.9847, 0.8746], ["O", 0.4077, 0.5743, 0.0155], ["O", 0.5197, 0.8996, 0.3763], ["O", 0.4197, 0.0335, 0.1814], ["O", 0.4131, 0.7782, 0.8546], ["O", 0.571, 0.5701, 0.8623], ["O", 0.902, 0.662, 0.5878], ["O", 0.0481, 0.1211, 0.547], ["Ga", 0.4489, 0.4617, 0.8949], ["O", 0.6332, 0.0886, 0.7274], ["O", 0.8102, 0.4125, 0.461], ["O", 0.7998, 0.1104, 0.8826], ["O", 0.3745, 0.4368, 0.7563], ["Hf", 0.7568, 0.2273, 0.7452], ["Hf", 0.9006, 0.0119, 0.5491], ["Hf", 0.9106, 0.5695, 0.4229], ["O", 0.9967, 0.7321, 0.8467], ["Hf", 0.4364, 0.1946, 0.0691], ["O", 0.1111, 0.4386, 0.0933], ["O", 0.8431, 0.7962, 0.2302], ["O", 0.4323, 0.6883, 0.6318], ["O", 0.5954, 0.5473, 0.5813], ["Hf", 0.2073, 0.0678, 0.9116], ["O", 0.232, 0.9921, 0.7472], ["Ga", 0.2704, 0.3207, 0.7303], ["Hf", 0.2068, 0.3499, 0.42], ["O", 0.6966, 0.316, 0.8826], ["O", 0.0493, 0.8171, 0.1396], ["O", 0.046, 0.0298, 0.9325], ["O", 0.596, 0.4321, 0.348], ["Hf", 0.2243, 0.0917, 0.5841], ["Ga", 0.0399, 0.5967, 0.9265], ["O", 0.9581, 0.2364, 0.7543], ["Hf", 0.5163, 0.7097, 0.982], ["Hf", 0.6485, 0.7651, 0.286], ["Ga", 0.4582, 0.3633, 0.3189], ["O", 0.6864, 0.7467, 0.7162], ["O", 0.1796, 0.6436, 0.0051], ["O", 0.0357, 0.4273, 0.4527], ["Hf", 0.0126, 0.7726, 0.6804], ["Hf", 0.7699, 0.2386, 0.0203], ["O", 0.9066, 0.2731, 0.2512], ["Hf", 0.2189, 0.7795, 0.1108], ["O", 0.9536, 0.2805, 0.0127], ["O", 0.399, 0.3556, 0.0118], ["O", 0.1667, 0.3044, 0.5985], ["Hf", 0.9641, 0.2999, 0.5861], ["Ga", 0.7084, 0.9812, 0.0568], ["O", 0.7331, 0.921, 0.55], ["O", 0.0619, 0.4684, 0.8345], ["Ga", 0.4216, 0.9384, 0.0475], ["O", 0.8215, 0.8808, 0.9764], ["O", 0.3039, 0.9418, 0.5353], ["O", 0.2514, 0.1538, 0.0826], ["Ga", 0.5954, 0.9981, 0.5886], ["Ga", 0.4832, 0.2423, 0.5669], ["Hf", 0.211, 0.0928, 0.2493], ["Ga", 0.9021, 0.7776, 0.0738], ["Ga", 0.535, 0.0051, 0.8278], ["Ga", 0.7539, 0.7545, 0.5734], ["O", 0.864, 0.9934, 0.371], ["O", 0.9269, 0.9343, 0.7167], ["O", 0.4162, 0.0763, 0.9232], ["O", 0.1804, 0.7437, 0.6691], ["Ga", 0.8763, 0.1102, 0.2591], ["O", 0.7265, 0.3939, 0.1158], ["O", 0.6562, 0.6724, 0.1194], ["Hf", 0.437, 0.5868, 0.482], ["O", 0.8303, 0.3933, 0.6796], ["O", 0.8306, 0.0822, 0.1071], ["O", 0.0436, 0.0372, 0.2514], ["O", 0.8289, 0.1779, 0.5695], ["Ga", 0.3568, 0.8759, 0.3924], ["O", 0.4045, 0.3575, 0.4771], ["O", 0.6162, 0.3005, 0.6346], ["O", 0.0078, 0.8728, 0.5006], ["O", 0.2599, 0.5194, 0.4588], ["Hf", 0.9892, 0.8678, 0.3152], ["O", 0.3194, 0.7282, 0.4429], ["O", 0.2661, 0.1552, 0.4147], ["Hf", 0.565, 0.0669, 0.2981], ["O", 0.5223, 0.6594, 0.3509], ["O", 0.2603, 0.9205, 0.0075], ["O", 0.8405, 0.5247, 0.265], ["O", 0.1882, 0.2436, 0.8502], ["O", 0.4192, 0.7867, 0.1127], ["O", 0.1361, 0.2616, 0.2735]]}, "structure_after_r2scan": {"lattice_angstrom": [[11.035, 0.312, 0.046], [0.312, 11.413, -0.133], [0.046, -0.133, 11.177]], "sites_fractional": [["O", 0.6531, 0.9412, 0.2043], ["O", 0.3609, 0.182, 0.6691], ["O", 0.542, 0.1053, 0.4844], ["O", 0.0405, 0.6785, 0.3593], ["O", 0.4852, 0.935, 0.6975], ["Ga", 0.5529, 0.6602, 0.722], ["O", 0.7004, 0.1929, 0.3045], ["O", 0.3088, 0.404, 0.2485], ["O", 0.2277, 0.9003, 0.2773], ["Hf", 0.2804, 0.4867, 0.0926], ["O", 0.5764, 0.9156, 0.9646], ["Ga", 0.0339, 0.3168, 0.1569], ["O", 0.9095, 0.6161, 0.0301], ["O", 0.2518, 0.6308, 0.2063], ["Ga", 0.6944, 0.4346, 0.5908], ["O", 0.7605, 0.7045, 0.4227], ["Ga", 0.202, 0.638, 0.3633], ["Hf", 0.7408, 0.3683, 0.3054], ["Ga", 0.032, 0.3202, 0.8818], ["Hf", 0.3319, 0.834, 0.6991], ["Ga", 0.7864, 0.5523, 0.1156], ["O", 0.4673, 0.2191, 0.2472], ["O", 0.6031, 0.1406, 0.058], ["Ga", 0.9038, 0.9946, 0.878], ["O", 0.4398, 0.5518, 0.025], ["O", 0.5205, 0.9005, 0.3743], ["O", 0.4116, 0.0291, 0.1856], ["O", 0.4331, 0.7543, 0.8403], ["O", 0.5874, 0.5604, 0.8503], ["O", 0.9093, 0.6676, 0.592], ["O", 0.0441, 0.1248, 0.5483], ["Ga", 0.5005, 0.4263, 0.89], ["O", 0.628, 0.0957, 0.7285], ["O", 0.8087, 0.4183, 0.4664], ["O", 0.7937, 0.1249, 0.8847], ["O", 0.3891, 0.4177, 0.7682], ["Hf", 0.7454, 0.2354, 0.7473], ["Hf", 0.899, 0.0151, 0.5495], ["Hf", 0.9149, 0.5741, 0.4266], ["O", 0.9991, 0.7339, 0.8492], ["Hf", 0.4213, 0.1916, 0.0714], ["O", 0.1175, 0.4233, 0.0786], ["O", 0.8492, 0.7991, 0.2281], ["O", 0.4379, 0.7112, 0.6066], ["O", 0.5929, 0.5593, 0.5829], ["Hf", 0.2036, 0.0674, 0.9141], ["O", 0.2244, 0.9938, 0.746], ["Ga", 0.2731, 0.3181, 0.7418], ["Hf", 0.2064, 0.3507, 0.4251], ["O", 0.6495, 0.3186, 0.8922], ["O", 0.0543, 0.8159, 0.1314], ["O", 0.0405, 0.0373, 0.9429], ["O", 0.576, 0.4393, 0.3635], ["Hf", 0.2246, 0.0926, 0.5869], ["Ga", 0.0452, 0.5932, 0.9166], ["O", 0.9534, 0.2402, 0.761], ["Hf", 0.5287, 0.686, 0.983], ["Hf", 0.6575, 0.7746, 0.2849], ["Ga", 0.4488, 0.3585, 0.3218], ["O", 0.6823, 0.7506, 0.7218], ["O", 0.1931, 0.631, 0.9874], ["O", 0.0371, 0.4331, 0.4637], ["Hf", 0.0157, 0.7781, 0.6828], ["Hf", 0.7563, 0.2422, 0.0289], ["O", 0.901, 0.2772, 0.2503], ["Hf", 0.2256, 0.7686, 0.0945], ["O", 0.9388, 0.2913, 0.0153], ["O", 0.3972, 0.3469, 0.006], ["O", 0.1658, 0.3012, 0.6052], ["Hf", 0.9626, 0.2996, 0.5953], ["Ga", 0.7044, 0.9878, 0.0571], ["O", 0.7381, 0.92, 0.556], ["O", 0.0608, 0.4627, 0.8243], ["Ga", 0.4244, 0.9314, 0.0502], ["O", 0.8247, 0.89, 0.9757], ["O", 0.3047, 0.9367, 0.5365], ["O", 0.2376, 0.1525, 0.0854], ["Ga", 0.5933, 0.9952, 0.5942], ["Ga", 0.481, 0.2369, 0.5745], ["Hf", 0.2085, 0.0873, 0.2522], ["Ga", 0.9051, 0.7779, 0.0669], ["Ga", 0.536, 0.0125, 0.8327], ["Ga", 0.7532, 0.7558, 0.5806], ["O", 0.86, 0.9996, 0.3714], ["O", 0.9309, 0.9425, 0.7199], ["O", 0.4077, 0.0793, 0.9245], ["O", 0.1866, 0.7457, 0.6721], ["Ga", 0.8735, 0.1168, 0.2616], ["O", 0.7179, 0.4036, 0.1206], ["O", 0.6701, 0.679, 0.1139], ["Hf", 0.4518, 0.5966, 0.4638], ["O", 0.8177, 0.3948, 0.6916], ["O", 0.8239, 0.0912, 0.1085], ["O", 0.0379, 0.0397, 0.2499], ["O", 0.8224, 0.1818, 0.5789], ["Ga", 0.3553, 0.8732, 0.3887], ["O", 0.3918, 0.3313, 0.4746], ["O", 0.6079, 0.3094, 0.6354], ["O", 0.0123, 0.875, 0.4982], ["O", 0.2727, 0.5174, 0.4487], ["Hf", 0.9955, 0.8704, 0.3116], ["O", 0.3201, 0.7255, 0.421], ["O", 0.2643, 0.1405, 0.4164], ["Hf", 0.5622, 0.0703, 0.3022], ["O", 0.5373, 0.6661, 0.3352], ["O", 0.265, 0.913, 0.9957], ["O", 0.8421, 0.5227, 0.2686], ["O", 0.1854, 0.2401, 0.855], ["O", 0.4217, 0.7794, 0.105], ["O", 0.1329, 0.2623, 0.2811]]}, "run_times": ["r²SCAN and HSE06 on the channel's crystal in our DFT code (4 atoms): 11 s on 16 vCPUs (Intel Xeon).", "melt, quench and vibrations of the glass with PET-MAD, 6 runs (110 atoms): 1,076 to 1,685 s each on 4 vCPUs (Intel Xeon).", "r²SCAN relaxation of the glass in our DFT code, 6 runs (110 atoms): 216 to 539 s each on 16 vCPUs (AMD EPYC).", "levels of the glass in our DFT code, once with HSE06 and twice with dielectric-dependent PBE0, 6 runs (110 atoms): 463 to 854 s each on 16 vCPUs (AMD EPYC, Intel Xeon).", "melt and quench of the insulator on the channel with PET-MAD, 10 runs (287 atoms): 1,019 to 2,301 s each on 16 vCPUs (AMD EPYC).", "r²SCAN relaxation of the stack in our DFT code, 10 runs (377 atoms): 368 to 725 s each on 16 vCPUs (AMD EPYC, Intel Xeon)."]}